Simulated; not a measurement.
{"formula": "Ta4CN3", "space_group": "Pm-3m", "property": "orbital make-up of the electronic states", "method": {"name": "r²SCAN, with Löwdin's projections of the states", "program": "our DFT code", "known_error": "In our tests on 61 crystals, our DFT code and VASP agreed within 0.05 eV on a centre and 1 point on a share nine times in ten, but another choice of orbitals often changes a share by 10 to 60% of itself, and typically moves a centre by 0.1 eV, or by 0.3 for an early metal's d and 0.7 for a metal's p."}, "notes": ["Our DFT code projects the states on free atoms' orbitals, made orthogonal by Löwdin's method, and our own script averages over energy, so counts and shares are approximate.", "A shell's centre is the mean energy of the middle 80% of its filled states, over all its element's atoms, and its marks are the means around their 10% and 90% points. Its count includes its share of the bonds, so a formally empty shell has one too.", "What a shell has below the lowest energy that is counted, as in the 2s bands of N, O and F, is left out, so its count can be short.", "Energies are from the Fermi level, and states are counted down to −12 eV. A shell may have gaps between its marks, so its centre is a mean and needn't be a level. Weight in a distant band can pull a mark far out, and the centre too.", "Densities of states are of both spins, and are converged to about 5%, except beside narrow peaks and in dips. Those at the Fermi level are averaged over about 0.1 eV, so beside a steep edge they take in its tail.", "The rest of the states lies in shells that aren't named, such as most elements' outer s, or in no orbital, as between the atoms. Most metals' empty p shells aren't projected on, so their neighbours' counts and shares take in part of that weight.", "These states are calculated without spin–orbit coupling, which would split Ta 5d."], "structure": {"cell": {"a": 4.412}, "sites": [["Ta", "1a", 0, 0, 0], ["Ta", "3c", 0, 0.5, 0.5], ["C", "1b", 0.5, 0.5, 0.5], ["N", "3d", 0.5, 0, 0]], "relaxed_in": "r²SCAN", "starting_structure": "an ordered model of a disordered alloy, made by putting other elements into a structure from the Materials Project or the Crystallography Open Database and relaxing it with the learned potential PET-OMat"}, "values": {"filled_shells": {"Ta 5d": {"electrons_per_atom": 3.3, "centre_eV": -4.81, "lower_mark_eV": -8.4, "upper_mark_eV": -0.6}, "C 2p": {"electrons_per_atom": 3.4, "centre_eV": -5.36, "lower_mark_eV": -7.6, "upper_mark_eV": -2.0}, "N 2p": {"electrons_per_atom": 4.2, "centre_eV": -6.96, "lower_mark_eV": -8.8, "upper_mark_eV": -3.8}}, "states_at_the_fermi_level_per_eV_per_atom": 0.39, "mean_states_per_eV_per_atom_in_ranges_from_the_fermi_level": {"−1.5 to 0 eV": 0.32, "−0.3 to 0 eV": 0.4, "0 to 0.3 eV": 0.39, "0 to 1.5 eV": 0.45}, "shares_at_the_fermi_level_percent": {"Ta 5d": 77, "N 2p": 13, "C 2p": 5, "the rest": 5}, "states_at_the_fermi_level_per_eV_per_atom_of_its_element": {"Ta 5d": 0.6, "C 2p": 0.16, "N 2p": 0.13}}, "ground_state": {"method": "r²SCAN", "program": "our DFT code", "energy_above_hull_meV_per_atom": 284, "magnetic_order": "none"}, "notes_on_the_results": {"notes": ["Within 1.5 eV of the Fermi level the density of states, per eV and atom and averaged over about 0.1 eV, is highest (0.63) at +0.70 eV. Within 1.5 eV of the Fermi level it is lowest (0.27) at the lower end of that range."]}, "run_times": {"this_property": ["Our DFT code, r²SCAN single point with density of states (8 atoms, 8×8×8 k-mesh, 15×15×15 k-mesh for the density of states): 12 s on 4 vCPUs (AMD EPYC)."]}}